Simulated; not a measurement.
{"fragment": "Ti(CH2)Cl3", "formula": "TiCH2Cl3", "face": "C49-TiSi₂(021)", "about": "Part of a network of reactions for the thermal atomic layer deposition of TiSi2 on itself. The slab was cut from the crystal at rev-vdW-DF2's lattice (a = 3.537, b = 13.585, c = 3.572 Å), and is 8.6 Å thick, with its lowest 56% of atoms held and Si outermost. In rev-vdW-DF2 it had the lowest surface energy, by only 0.1%, of 34 endings of 9 low-index faces that aren't polar, each in its smallest cell, at chemical potentials midway between those of the film's equilibria with its two neighbouring solids. In rev-vdW-DF2's tests of this slab with Cl, CO and an adatom, a finer k-mesh than the energies' moved an energy of adsorption by up to 0.010 eV (0.7%), a wider cell (where the site was the same) by 0.01 eV (0.8%), and more held layers by 0.04 eV (3.3%), where the percentages are of those energies' mean size. By rev-vdW-DF2's static energies this ending would take up more Si even at the film's Si-poor limit, so a lone fragment here binds to a face that would probably be partly covered. The solid TiSi2 of a cycle's reactions is the usual form, against which this one's static energy is -0.015 eV an atom in rev-vdW-DF2. The film is taken to be this form of the crystal, though it may grow in another, or be amorphous.", "method": "Plane-wave PAW DFT. rev-vdW-DF2 made the structures and vibrations, from starts that learned potentials proposed, and r²SCAN+rVV10, optB88-vdW and RPBE are single points on those structures. optB88-vdW is close kin to rev-vdW-DF2, so their agreement shows little, and RPBE has no dispersion, so it binds large fragments too weakly. A star marks what is adsorbed. Each fragment is alone in its cell on a clean face, where a film that grows is crowded and rough. Energies are electronic, with no zero-point energy unless they say so. The slab is Ti30Si60, with its lowest 50 atoms held, in a cell of 1.36 nm² by 25 Å, with a dipole correction. Its k-mesh is 2×2 shifted for structures and 3×3 for energies, which are extrapolated from a Gaussian smearing of 0.2 eV. Each energy had a search for lower electronic states. rev-vdW-DF2's also tested for a magnet, and the other methods have spin only where it found one. Free molecules and solids were relaxed in rev-vdW-DF2 too, in cells and meshes of their own, and each method has one cutoff for them and the slab. Atoms count as bonded within 1.22 times the sum of their covalent radii plus 0.1 Å, and hollows of different stacking aren't told apart. Wavenumbers are with the slab held still, so by the reduced mass the stretch of a bond to one of its atoms is too low, by up to about half where that atom is much the lighter.", "search": "The learned potential PET-MAD relaxed 112 starts, which were made by docking it at random sites. It then tried 96 changes to the lowest. Another learned potential relaxed 144 more starts. DFT relaxed 5 of the proposed structures.", "known_errors": ["Against 9 binding energies of H, O and small molecules on Ru, Rh and Ir, derived from measurements, the mean absolute error was 0.33 eV (29% of the mean size) in rev-vdW-DF2, 0.49 (43%) in r²SCAN+rVV10, 0.33 (29%) in optB88-vdW and 0.29 (25%) in RPBE. In rev-vdW-DF2, all of them were too strong. RPBE's error is mostly that of NH₃ and two alkanes, which it binds too weakly or not at all. In rev-vdW-DF2, 7 differences between them of over 0.2 eV (0.61 on average) were 25% off, and 100% had the right sign. So rev-vdW-DF2 missed our pass mark (0.2 eV and 25%, with differences under 50% off and 85% right in sign). Trends between faces are barely tested. No measured case had a halogen, a precursor or a large ligand, or was on Mo or a compound.", "In all 26 whole reactions that were checked against tabulated enthalpies (of metal halides, carbonyls and RuO₄), all four methods put the way from the gaseous precursor to the film too far uphill, by a mean 1.6 to 1.9 eV a molecule (47% to 57% of the mean size). Their spread doesn't show this error, and how it's shared among the steps is unknown.", "A random 75 early fragments were searched again, about three times as hard and from another seed. In rev-vdW-DF2 that found a state over 0.1 eV lower (3% of a mean formation energy) in 6 of them, by at most 0.8 eV. The larger ones among them had had about 50 to 65 starts on PET-MAD, where later ones have 112."], "first_starts_that_became_something_else_on_PET-MAD": {"Ti(CH2)Cl2* + Cl*": 31, "TiCl3* + CH2*": 2, "Ti(CH2Cl)Cl2*": 1}, "formation_energy_eV": {"reaction": "Ti(solid) + CH4(g) + 3 HCl(g) → Ti(CH2)Cl3* + 2.5 H2(g)", "rev-vdW-DF2": -4.18, "r²SCAN+rVV10": -4.41, "optB88-vdW": -4.42, "RPBE": -2.71, "range": "1.71 eV, 44% of their mean size (0.24 eV without RPBE)", "signs": "agree"}, "in_rev-vdW-DF2": {"bonded": "Ti to 2 Si and 1 Ti; C to 1 Si and 1 Ti; Cl to 1 Ti", "bonds_to_the_slab_Å": {"Ti1–Si(s)": [2.69, 2.7], "Ti1–Ti(s)": [2.93], "C2–Si(s)": [1.91], "C2–Ti(s)": [2.29], "Cl6–Ti(s)": [2.83]}, "own_bonds_Å": {"Ti1–C2": 2.32, "C2–H3": 1.11, "C2–H4": 1.11, "Ti1–Cl5": 2.25, "Ti1–Cl6": 2.42, "Ti1–Cl7": 2.25}, "bader_charge_e": -1.07, "bader_charges_e": {"Ti1": 1.7, "C2": -1.21, "H3": 0.06, "H4": 0.06, "Cl5": -0.54, "Cl6": -0.6, "Cl7": -0.54}, "work_function_eV": {"clean": 4.95, "with_it": 5.37}, "d_band_centre_of_the_bonded_atoms_when_clean_eV": 1.01, "largest_move_of_a_slab_atom_Å": 0.15, "wavenumbers_cm-1": "45 54 61 83 94 102 112 129 179 187 254 349 375 389 552 566 803 838 1295 2902 2975", "poses_and_their_eV_above_it_on_the_structures_mesh": [["Ti to 2 Si and 1 Ti; C to 1 Si and 1 Ti; Cl to 1 Ti", 0.0], ["Ti to 2 Si and 1 Ti; C to 1 Si and 1 Ti; Cl to 1 Si; Cl to 1 Si and 1 Ti", 0.08], ["Ti to 2 Si and 1 Ti; C to 1 Si and 1 Ti; Cl to 1 Si and 1 Ti; Cl to 1 Si", 0.08], ["Ti to 2 Si and 1 Ti; C to 1 Si; Cl to 2 Ti (×2)", 0.12]], "structure_Å": "Ti1 0.00 0.00 1.76; C2 -1.42 -1.64 0.95; H3 -0.85 -2.36 1.56; H4 -2.22 -1.17 1.56; Cl5 1.24 -1.33 3.09; Cl6 1.58 1.82 1.67; Cl7 -1.49 1.03 3.09; Ti(s) -0.63 -0.73 -1.00; Si(s) -1.01 1.74 -0.03; Si(s) 1.87 -0.75 -0.03; Si(s) -2.33 -2.69 -0.36; Ti(s) 1.47 1.69 -1.16"}, "run_times": ["a search for a fragment's poses with the learned potential PET-MAD (97 atoms): 659 s on 16 vCPUs (AMD EPYC).", "relaxations with a learned potential, and not DFT (97 atoms): 24 s on one shared H100.", "rev-vdW-DF2 relaxation of a slab, 6 runs (90 to 97 atoms): 52 to 744 s each on 16 vCPUs (AMD EPYC, Intel Xeon).", "rev-vdW-DF2 single point on a slab, with a search for lower electronic states, 4 runs (90 to 97 atoms): 31 to 2,138 s each on 16 vCPUs (AMD EPYC, Intel Xeon).", "r²SCAN+rVV10 single point on a slab, with a search for lower electronic states, 2 runs (90 to 97 atoms): 119 to 453 s each on 16 vCPUs (AMD EPYC, Intel Xeon).", "optB88-vdW single point on a slab, with a search for lower electronic states, 2 runs (90 to 97 atoms): 33 to 43 s each on 16 vCPUs (AMD EPYC).", "RPBE single point on a slab, with a search for lower electronic states, 2 runs (90 to 97 atoms): 44 to 89 s each on 16 vCPUs (AMD EPYC, Intel Xeon).", "rev-vdW-DF2 force constants of an adsorbate by finite differences in the DFT code, 2 runs (97 atoms): 769 to 1,105 s each on 16 vCPUs (Intel Xeon)."]}